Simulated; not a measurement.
{"formula": "CaV2O2F8", "space_group": "C2/m", "property": "one free layer's structure and bands, and the energy to peel it off the crystal", "method": {"name": "r²SCAN+rVV10, with HSE06 for the gap that is marked so", "program": "dft", "known_error": "In our tests its exfoliation energies lay within the wide scatter of measurements for three crystals and 35% under the one measurement for a fourth, the gaps of 11 monolayers were on average a fifth narrower than tunnelling spectra give on a substrate (which itself narrows them), and the ionisation energies of three dichalcogenides were within 0.15 eV of the usual values on a substrate, so that with the narrow gaps their affinities came out 0.4 to 0.6 eV too large, while wide-gap BN's ionisation energy was 1.5 eV too small. Those tests were all without HSE06."}, "notes": ["The layer's values leave out spin–orbit coupling.", "The shortest contact between the crystal's layers is O–O.", "The layer was relaxed with about 14 Å of vacuum between its images, keeping its symmetry, and wasn't tested for distortions or unstable vibrations. Its cell is converged to about 0.3% by its stress, with any steps made between relaxations in fixed cells.", "The space group and the ground state are the bulk crystal's, as are the sizes of the errors in the later notes, though their warnings about the method hold for the layer too.", "The remaining notes are on the crystal's structure and ground state.", "In our tests on thirteen oxides of pentavalent V, the gap in r²SCAN was from 13% narrower than the measured one to 30% wider, and more often wider."], "caution": "Some of these results are doubtful; see the notes after them.", "structure": {"free_layer": {"layer_group_in_its_standard_setting": "c2/m11", "cell": {"a": 5.059, "b": 5.059, "gamma": 92.11}, "columns": ["element", "x", "y", "height_Å"], "atoms": [["Ca", 0.0, 0.0, 0.0], ["V", 0.5414, 0.5414, -1.697], ["V", 0.4586, 0.4586, 1.697], ["O", 0.4538, 0.4538, -3.118], ["O", 0.5462, 0.5462, 3.118], ["F", 0.7942, 0.7942, -1.93], ["F", 0.3129, 0.8006, -1.319], ["F", 0.8006, 0.3129, -1.319], ["F", 0.33, 0.33, -0.552], ["F", 0.67, 0.67, 0.552], ["F", 0.1994, 0.6871, 1.319], ["F", 0.6871, 0.1994, 1.319], ["F", 0.2058, 0.2058, 1.93]], "relaxed_in": "r²SCAN+rVV10"}, "bulk_crystal": {"cell": {"a": 7.203, "b": 7.286, "c": 7.346, "beta": 114.72}, "sites": [["Ca", "2a", 0, 0, 0], ["V", "4i", 0.3471, 0, 0.7496], ["O", "4i", 0.3286, 0, 0.5317], ["F", "4i", 0.0877, 0, 0.7233], ["F", "4i", 0.3722, 0, 0.0897], ["F", "8j", 0.1428, 0.2565, 0.1939]], "relaxed_in": "r²SCAN+rVV10", "starting_structure": "a guess, made by putting other elements into another crystal's structure, and relaxing or resizing it with learned potentials"}}, "values": {"exfoliation_energy_meV_per_Å2": 11.9, "exfoliation_energy_meV_per_atom": 24, "layer_band_gap_eV": 3.81, "layer_gap_is_direct": true, "layer_valence_top_at": "Γ", "layer_conduction_bottom_at": "Γ", "layer_band_gap_hse06_eV": 5.48, "layer_ionisation_energy_eV": 10.18, "layer_electron_affinity_eV": 6.37, "layer_magnetic_order": "none", "layer_thickness_between_outermost_nuclei_Å": 6.24, "layer_strain_when_freed_percent": {"least": -2.5, "greatest": 0.0}, "layer_spacing_in_the_crystal_Å": 6.67, "shortest_contact_between_layers_Å": 2.7}, "ground_state": {"method": "r²SCAN+rVV10", "program": "dft", "energy_above_hull_meV_per_atom": 0, "magnetic_order": "none"}, "notes_on_the_results": {"notes": ["Where the edges lie is less sure than the gap, since other valleys may come close.", "In HSE06, by the DFT code, at the same positions and without spin–orbit coupling, the layer's gap is 5.48 eV, direct or nearly so. The crystal's gap in HSE06 is 5.25 eV."]}, "run_times": {"this_property": ["r²SCAN+rVV10 single point, 6 runs (13 atoms): from 11 s (100 k-points) to 16 s (25 k-points, cell with vacuum) on 4 vCPUs (AMD EPYC), summing to 79 s.", "r²SCAN+rVV10 single point, 2 runs (13 atoms, 100 k-points): 6 to 7 s each on 16 vCPUs (AMD EPYC).", "r²SCAN+rVV10 relaxation in a fixed cell, 5 runs (13 atoms, 25 k-points, cell with vacuum): from 8 s to 11 s (both of those: 6 steps) on 16 vCPUs (AMD EPYC), summing to 46 s.", "r²SCAN+rVV10 single point with band energies (13 atoms, 25 k-points, bands at 48 k-points, cell with vacuum): 11 s on 16 vCPUs (AMD EPYC).", "r²SCAN+rVV10 single point with band energies (13 atoms, 25 k-points, bands at 10 k-points, cell with vacuum): 15 s on 4 vCPUs (AMD EPYC).", "HSE06 single point with band energies, 2 runs (13 atoms, bands at 3 k-points): 14 s (45 k-points) and 20 s (15 k-points, cell with vacuum) on 16 vCPUs (AMD EPYC).", "Together these used 34 vCPU-minutes."]}}